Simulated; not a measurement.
{"formula": "Gd2GeO5", "space_group": "C2/c", "property": "relaxed structure and formation energy", "method": {"name": "r²SCAN", "program": "dft", "known_error": "On oxides and halides in our tests, it missed measured formation enthalpies by 0.07 eV per atom and volumes by 1% on average. Its competing phases and elements may have used any of our builds. Put on one zero, their energies agreed within 0.13 meV per atom in nine of ten, but about one magnetic run in fifty ended in another state."}, "notes": ["The hull is built from a list of measured and predicted phases of these elements, in the same method. Most of those were relaxed by a learned potential and then loosely by DFT, which in a few left the potential's cell as it was.", "A label such as Gd1 counts that element's sites, in the structure's order.", "The formation energy is relative to ferromagnetic hcp Gd, diamond Ge and O₂ molecules.", "The gap in r²SCAN is typically 20 to 30% too narrow, by our tests.", "r²SCAN can choose the wrong magnetic order, or give one to a crystal that really has none."], "values": {"formation_energy_eV_per_atom": -3.095, "energy_above_hull_meV_per_atom": 0, "cohesive_energy_eV_per_atom": 6.36, "band_gap_eV": 4.53, "gap_is_direct": true, "least_direct_gap_eV": 4.53, "density_g_per_cm3": 6.63, "volume_Å3_per_atom": 14.62, "magnetic_order": "antiferromagnetic", "kind_of_order_is_decided_in_this_method": true, "net_moment_μB_per_formula_unit": 0.0, "dimensions_of_bonding": 3, "is_polar": false, "nearest_neighbours_Å": {"Ge–O": 1.73, "Gd–O": 2.24}, "neighbours": {"Gd1": "7 O at 2.24 to 2.66 Å [1 more O at 3.46 Å]", "Gd2": "6 O at 2.25 to 2.35 Å [1 more O at 3.12 Å]", "Ge": "4 O at 1.73 to 1.77 Å [GeO₄ tetrahedron, angles 99 to 117°]", "O1": "4 Gd at 2.24 to 2.43 Å", "O2, O4 and O5": "1 Ge at 1.73 to 1.76 Å and 2 Gd at 2.32 to 2.38 Å", "O3": "1 Ge at 1.77 Å and 3 Gd (1 at 2.32, 1 at 2.42 and 1 at 2.66 Å)"}, "shortest_distances_of_other_pairs_Å": {"Gd–Ge": 3.23, "Gd–Gd": 3.49}, "lowest_mixture_of_other_formulas": [{"formula": "Gd4GeO8", "space_group": "Pnma", "share_of_atoms": 0.542, "formation_energy_eV_per_atom": -3.349, "structure_is_by_analogy": true}, {"formula": "Gd2Ge2O7", "space_group": "P4_12_12", "share_of_atoms": 0.458, "formation_energy_eV_per_atom": -2.782, "structure_is_from": "OQMD"}], "energy_above_that_mixture_meV_per_atom": -5}, "measured": ["Measured on Gd2GeO5 (P21/c): density 7.07 g/cm³."], "structure": {"cell": {"a": 15.022, "b": 6.914, "c": 10.613, "beta": 121.88}, "sites": [["Gd", "8f", 0.0351, 0.2434, 0.4636], ["Gd", "8f", 0.1381, 0.1296, 0.8358], ["Ge", "8f", 0.1839, 0.4064, 0.3095], ["O", "8f", 0.0171, 0.0965, 0.8978], ["O", "8f", 0.0848, 0.4987, 0.6388], ["O", "8f", 0.1163, 0.2036, 0.3199], ["O", "8f", 0.198, 0.1513, 0.674], ["O", "8f", 0.203, 0.4299, 0.9473]], "relaxed_in": "r²SCAN", "before_relaxation": {"source": "a calculated one from the Open Quantum Materials Database", "space_group": "C2/c", "cell": {"a": 14.969, "b": 6.812, "c": 10.452, "beta": 121.92}, "sites": [["Gd", "8f", 0.0343, 0.2438, 0.4591], ["Gd", "8f", 0.1361, 0.1401, 0.8325], ["Ge", "8f", 0.1847, 0.4057, 0.3137], ["O", "8f", 0.0194, 0.0988, 0.9011], ["O", "8f", 0.0821, 0.4859, 0.6457], ["O", "8f", 0.1139, 0.1966, 0.3147], ["O", "8f", 0.1968, 0.149, 0.6708], ["O", "8f", 0.2021, 0.4363, 0.9589]]}}, "notes_on_the_results": {"notes": ["DFT reaches this structure both by itself and after a learned potential has taken the relaxation's first steps. No distortion of lower symmetry was looked for, except any that an order of spins or orbitals brings, so the crystal may be unstable against one.", "Through its 7 O, Gd1 shares edges with 6 Gd and 1 Ge, and corners with 1 Gd and 3 Ge. Through its 6 O, Gd2 shares edges with 5 Gd, and corners with 1 Gd (Gd–O–Gd 140°) and 4 Ge. Through its 4 O, Ge shares an edge with 1 Gd, and corners with 7 Gd.", "The Gd₂Ge₂O₇ in the mixture lies 8 meV per atom below a measured form, which is in space group P1 (COD 1528084).", "Another structure of this formula, one from the Materials Project in space group P2_1/c, is level with the crystal, and its volume is about 6% smaller.", "The relaxed crystal is itself among the listed phases, one built by analogy with a form of Y₂GeO₅.", "The band gap is direct, at Γ."]}, "run_times": {"relaxation_and_ground_state": ["The learned potential PET-OMat, first guess at the structure, which DFT may not use (32 atoms): 14 s on 4 vCPUs (AMD EPYC).", "r²SCAN single point, 58 runs (spin-polarised): from 8 s (32 atoms, 24 k-points, light settings) to 2.2 min (32 atoms, 100 k-points) on 16 vCPUs (AMD EPYC), summing to 27 min.", "r²SCAN relaxation, 2 runs (32 atoms, spin-polarised, 6 steps): 30 s (18 k-points) and 49 s (24 k-points) on 16 vCPUs (AMD EPYC).", "r²SCAN single point with band energies, 2 runs (32 atoms, 100 k-points, spin-polarised): 80 s (bands at 16 k-points) and 2.4 min (bands at 65 k-points) on 16 vCPUs (AMD EPYC).", "Together these used 8.4 vCPU-hours."]}}